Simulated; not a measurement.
{"formula": "CaAsP2", "space_group": "P-1", "property": "lattice thermal conductivity", "of": {"temperature_K": 300}, "method": {"name": "the phonons' Boltzmann equation with three-phonon, four-phonon and isotope scattering but none by electrons, and wave-like tunnelling between branches, on forces from r²SCAN", "program": "The DFT code, phono3py 4.13 and FourPhonon 1.3, with our own scripts for the force constants", "known_error": "In our test of r²SCAN near 300 K on 44 crystals that are bonded in three dimensions, it lay typically 13% above single crystals' measured values and 50% above polycrystals', and one in ten was off by a factor of 2. None of those was a metal or a magnet, or held hydrogen."}, "notes": ["As and P are ordered here on sites with like surroundings, over which a real sample may mix them at random. The conductivity is the ordered model's. Scattering by disorder is left out, so the disordered alloy's may be several times lower, above all where it mixes unlike masses.", "The conductivity is a mean over directions, for the perfect lattice as it is at 0 K, whether or not that survives to this temperature.", "The force constants were fitted to the forces in 178 randomly displaced supercells, without the long-range forces of Born charges, which need a gap.", "In r²SCAN the crystal has no gap, or one of under 0.1 eV. Heat that electrons carry, which is most of a good metal's, is left out, and so is their scattering of phonons. In our test, InAs, InSb and black phosphorus, whose calculated gaps are under 0.1 eV, came within 13% of their measured conductivities. Cu, TiC and θ-TaN came within 15% of the lattice's part in published calculations that have that scattering, but W was 4 times as high. Al was about 2 to 3.5 times as high as published even without it. TiN, HfN, TaC and NbC, which were checked for their high values, were 4 to 9 times as high as published lattice parts.", "The strongest bonds set the cubic forces' share, which says little of a loosely held atom.", "The carriers' medians are weighted by the heat that each mode carries, and that of the free path needn't be the product of the other two. These medians follow whichever modes still carry the heat, so more scattering can raise them.", "Branches are counted from the lowest at each wavevector.", "The phonons' mesh has 1,331 wavevectors, and a listed mode's share of the heat is that of all its equivalent wavevectors together. The modes nearest Γ also stand for the longer waves that the mesh misses, so their shares, and those of the lowest frequencies, depend on the mesh.", "Tunnelling between branches is in the conductivity, and is left out of the shares of the heat and of the medians.", "An element's sites are numbered in the order in which the structure lists them.", "The heat capacity and the diffusivity too are the vibrations' alone.", "The supercells' electrons are smeared by 0.2 eV, which weakens any anomaly that comes from the Fermi surface.", "Wavevectors q are in the reciprocal axes of the conventional cell."], "caution": "The crystal's structure or ground state is in some doubt; see the notes after the results.", "structure": {"cell": {"a": 5.667, "b": 5.746, "c": 5.797, "alpha": 69.44, "beta": 79.84, "gamma": 75.61}, "sites": [["Ca", "2i", 0.1826, 0.1389, 0.1477], ["As", "2i", 0.3597, 0.6883, 0.8885], ["P", "2i", 0.0972, 0.302, 0.5975], ["P", "2i", 0.4883, 0.3042, 0.513]], "relaxed_in": "r²SCAN", "starting_structure": "a calculated one, made by putting other elements into a structure from the Materials Project or the Crystallography Open Database and relaxing it with the learned potential PET-OMat"}, "values": {"conductivity_W_per_m_K": 4.1, "conductivity_by_axis_W_per_m_K": {"a": 5.0, "b": 3.1, "c": 4.6}, "principal_conductivities_W_per_m_K": [2.9, 4.4, 5.2], "isotopically_pure_conductivity_W_per_m_K": 4.2, "conductivity_in_100_nm_grains_W_per_m_K": 2.8, "conductivity_by_axis_within_one_100_nm_grain_W_per_m_K": {"a": 3.4, "b": 2.0, "c": 3.4}, "frequency_below_which_heat_is_carried_in_100_nm_grains_cm-1": {"50%": 71, "90%": 152}, "percent_of_heat_by_the_lowest_three_branches_in_100_nm_grains": 68, "lattice_thermal_diffusivity_mm2_per_s": 2.4, "isochoric_heat_capacity_MJ_per_m3_K": 1.74, "heat_carriers": {"median_free_path_nm": 29, "median_speed_km_per_s": 3.0, "median_lifetime_ps": 9.2, "percent_of_heat_capacity_that_carries_half_the_heat": 1.0}, "frequency_below_which_heat_is_carried_cm-1": {"50%": 57, "90%": 136}, "percent_of_heat_by_frequency_cm-1": {"0 to 20": 10, "20 to 40": 24, "40 to 60": 19, "60 to 80": 17, "80 to 100": 11, "100 to 120": 6, "120 to 140": 4, "140 to 160": 3, "160 to 180": 1, "180 to 200": 1, "over 200": 5}, "percent_of_heat_by_branch": {"1": 26, "2": 29, "3": 23, "4": 5, "5": 5, "6": 1, "7 to 24": 11}, "modes_that_carry_the_most_heat": [{"branch": 3, "at": "q = (1/11, 0, 0)", "equivalent_wavevectors": 2, "frequency_cm-1": 35, "speed_km_per_s": 6.2, "lifetime_ps": 36, "percent_of_heat": 2.2}, {"branch": 1, "at": "q = (1/11, 0, 0)", "equivalent_wavevectors": 2, "frequency_cm-1": 17, "speed_km_per_s": 3.2, "lifetime_ps": 130, "percent_of_heat": 2.2}, {"branch": 1, "at": "q = (0, 1/11, 1/11)", "equivalent_wavevectors": 2, "frequency_cm-1": 19, "speed_km_per_s": 4.3, "lifetime_ps": 73, "percent_of_heat": 2.2}, {"branch": 2, "at": "q = (0, 0, 1/11)", "equivalent_wavevectors": 2, "frequency_cm-1": 19, "speed_km_per_s": 3.6, "lifetime_ps": 86, "percent_of_heat": 1.9}, {"branch": 2, "at": "q = (0, 1/11, 1/11)", "equivalent_wavevectors": 2, "frequency_cm-1": 24, "speed_km_per_s": 3.5, "lifetime_ps": 83, "percent_of_heat": 1.6}, {"branch": 3, "at": "q = (0, 1/11, 0)", "equivalent_wavevectors": 2, "frequency_cm-1": 31, "speed_km_per_s": 5.5, "lifetime_ps": 32, "percent_of_heat": 1.5}, {"branch": 2, "at": "q = (1/11, 0, 0)", "equivalent_wavevectors": 2, "frequency_cm-1": 19, "speed_km_per_s": 3.6, "lifetime_ps": 72, "percent_of_heat": 1.5}, {"branch": 2, "at": "q = (1/11, 1/11, 0)", "equivalent_wavevectors": 2, "frequency_cm-1": 26, "speed_km_per_s": 3.5, "lifetime_ps": 66, "percent_of_heat": 1.3}], "heat_capacity_weighted_anharmonic_linewidth_percent_of_frequency": 1.3, "cubic_forces_at_classical_thermal_displacements_percent_of_harmonic": 18, "four_phonon_percent_of_heat_carrying_phonons_scattering": 6, "tunnelling_percent_of_conductivity": 2}, "ground_state": {"method": "r²SCAN", "program": "dft", "energy_above_hull_meV_per_atom": 9, "magnetic_order": "none"}, "notes_on_the_results": {"notes": ["The direction of the lowest principal value lies 10° from the normal to a and c.", "The conductivity would be 7% higher without four-phonon scattering, and 1% lower in the relaxation-time approximation.", "Our own correction for the longest sound waves, which phono3py's mesh samples poorly, gives 12% of the conductivity.", "The grains' walls are taken to scatter every phonon. The conductivity in grains includes 0.10 W/(m K) of tunnelling, which was calculated again with the walls' scattering added to the modes' widths. The values by axis within one grain include tunnelling.", "By the fitted force constants, the lowest optical mode at Γ is 78 cm⁻¹, with 39% of its kinetic energy on P (27% on P1 and 12% on P2), 32% on As and 30% on Ca; and the lowest mode of the waves that double the cell, at q = (0, 1/2, 0), is 48 cm⁻¹, moving the atoms mostly along c, with 64% of its kinetic energy on As and 34% on P (24% on P2). A mode can be low because its atoms are heavy, so these shares needn't show which atom is held most loosely.", "A separate calculation of its harmonic spectrum, by frozen waves, found no imaginary mode at its own wavevectors.", "The remaining notes are on the crystal's structure and ground state.", "The ground state's bands, in r²SCAN, touch or overlap only slightly, and that functional can close a real gap."]}, "run_times": {"this_property": ["Drawing of randomly displaced supercells: 2 s on 4 vCPUs (AMD EPYC).", "r²SCAN single point, 182 runs: from 7 s (24 atoms, 40 k-points) to 29 s (40 atoms, 48 k-points) on 16 vCPUs (AMD EPYC), summing to 49 min.", "phono3py and FourPhonon, phonon Boltzmann transport with three-phonon scattering and randomly sampled four-phonon processes, after a fit of force constants to given forces (8 atoms, 1,331 three-phonon q-points): 11 min on 16 vCPUs (AMD EPYC).", "Together these used 16 vCPU-hours."]}}